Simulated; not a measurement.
{"material": "ZrOs₂ on Si(110)", "family": "metallic compounds on silicon and germanium", "design": {"semiconductor": "Si", "face": "(110)", "contact": "ZrOs2"}, "name": "ZrOs₂ on Si(110)", "semiconductor": "Si", "semiconductor_face": "(110)", "contact": "ZrOs2", "contact_structure": "relaxed from COD 1539255", "contact_space_group": "P6_3/mmc", "spin": "none, so any magnetic order is left out", "terminating_element": null, "segregated_element": null, "method": "Periodic cells of alternating semiconductor and contact, each with two interfaces and its own orientation of the contact, which takes the strain. The learned potential PET-MAD chose each cell's endings and arrangement. Our DFT code then relaxed all but the semiconductor's middle in r²SCAN (PAW, 480 eV). A barrier joins r²SCAN's Fermi level to the bulk's HSE06 band edges through the electrostatic potential in that middle, with spin–orbit coupling in the valence edge. It and the interface energy are means of the cell's two interfaces. The interface energy is against the bulk semiconductor and the strained contact, whose strain energy is the learned potential's, at the chemical potentials given, which are in the middle of any range that is left free, and against the pure element for any added atoms. That with no reservoir has each cell at the potentials that favour it least, of those that the two crystals allow. A relaxation has settled once its forces are under 0.12 eV/Å and the next step promises under 0.03 eV, or once they are under 0.35 eV/Å and two steps have gained under 0.03 eV.", "check_against_measurements": {"summary": "This method failed its comparison with measurements on such contacts. Against published barriers of 12 compound contacts on Si and Ge, half of them sputtered nitrides and most with one reading, it was 0.30 eV off (root mean square). The difference between two contacts was 0.36 eV off, which is worse than the 0.26 eV of predicting none, and had the right sign in only 7 of 18 pairs that differ by 0.2 eV or more. Three of the nitrides, including the worst miss, had an amorphous layer at the interface, which the calculation lacks, but it fails without them too. SiGe and interface energies are unchecked. So these values are this method's, and aren't known to be a real contact's.", "properties": {}}, "notes": ["with one cell, the barrier is that of the arrangement found, and another search could give a different one", "every interface is clean and at 0 K; the search lets the outer 3 to 4 Å of each crystal mix, which for a reactive metal can take up most or all of the contact, as that may be only 11 Å thick", "the search is short and can miss the lowest arrangement, and the barriers have no image lowering or band bending", "the k-mesh is shifted to leave out the zone's centre, so states at a band's very edge aren't sampled; a negative barrier means that the Fermi level lies in the band, and its size is rough", "VASP supplied the band edges' small steps from the k-mesh to the true extrema, and the spin–orbit shift"], "electron_barrier_eV": 0.36, "hole_barrier_eV": 0.75, "hse06_band_gap_eV": 1.12, "interface_energy_J_per_m2": 0.13, "interface_energy_with_no_reservoir_J_per_m2": 0.45, "values_are": "means over the cells", "cells_without_a_result": 0, "barrier_standard_error_eV": 0.14, "barrier_standard_error_is": "from the 0.14 eV by which such a contact's cells usually scatter", "chemical_potentials_against_the_elements_eV": {"Si": 0.0, "Zr": -0.65, "Os": -0.32}, "cells": [{"contact_face": "(10-11)", "contact_strains_percent": [4.6, -0.8], "area_angstrom2": 104.6, "formula": "Os55Si141Zr34", "electron_barrier_eV": 0.36, "hole_barrier_eV": 0.75, "interface_energy_J_per_m2": 0.13, "rough_electron_barriers_at_the_semiconductors_upper_and_lower_faces_from_the_field_in_its_middle_eV": [0.27, 0.46], "k_mesh": [6, 2, 1], "largest_force_eV_per_angstrom": 0.078, "relaxation_settled": true, "thickest_mixed_layer_angstrom": 0.8, "contact_atoms": 89, "contact_atoms_over_3.6_angstrom_from_the_semiconductors": 58, "structure_from_the_learned_potential": {"lattice_angstrom": [[0.0, 5.44, 0.0], [-19.232, 0.0, 0.0], [-4.25, -0.962, 40.86]], "species": ["Os", "Os", "Os", "Os", "Os", "Os", "Zr", "Zr", "Zr", "Zr", "Os", "Os", "Os", "Os", "Zr", "Zr", "Os", "Os", "Zr", "Zr", "Si", "Si", "Si", "Si", "Si", "Os", "Si", "Si", "Si", "Si", "Si", "Si", "Si", "Si", "Si", "Si", "Si", "Si", "Si", "Si", "Si", "Si", "Si", "Si", "Si", "Si", "Si", "Si", "Si", "Si", "Si", "Si", "Si", "Si", "Si", "Si", "Si", "Si", "Si", "Si", "Si", "Si", "Si", "Si", "Si", "Si", "Si", "Si", "Si", "Si", "Si", "Si", "Si", "Si", "Si", "Si", "Si", "Si", "Si", "Si", "Si", "Si", "Si", "Si", "Si", "Si", "Si", "Si", "Si", "Si", "Si", "Si", "Si", "Si", "Si", "Si", "Si", "Si", "Si", "Si", "Si", "Si", "Si", "Si", "Si", "Si", "Si", "Si", "Si", "Si", "Si", "Si", "Si", "Si", "Si", "Si", "Si", "Si", "Si", "Si", "Si", "Si", "Si", "Si", "Si", "Si", "Si", "Si", "Si", "Si", "Si", "Si", "Si", "Si", "Si", "Si", "Si", "Si", "Si", "Si", "Si", "Si", "Si", "Si", "Si", "Si", "Si", "Si", "Si", "Si", "Si", "Si", "Si", "Zr", "Si", "Si", "Si", "Si", "Zr", "Si", "Si", "Si", "Si", "Si", "Zr", "Zr", "Os", "Os", "Zr", "Zr", "Os", "Os", "Os", "Os", "Zr", "Zr", "Zr", "Zr", "Os", "Os", "Os", "Os", "Os", "Os", "Os", "Os", "Os", "Os", "Zr", "Zr", "Os", "Os", "Zr", "Zr", "Os", "Os", "Zr", "Zr", "Os", "Os", "Zr", "Zr", "Os", "Os", "Os", "Os", "Os", "Os", "Os", "Os", "Os", "Os", "Zr", "Zr", "Os", "Os", "Zr", "Zr", "Os", "Os", "Zr", "Zr", "Os", "Os", "Zr", "Zr", "Os", "Os", "Os", "Os"], "cartesian_positions_angstrom": [[-14.144, 1.187, -15.596], [-4.572, 3.894, -15.478], [-16.382, 5.286, -15.258], [-16.37, 2.574, -15.221], [-6.78, 5.283, -15.118], [-6.812, 2.519, -15.127], [-19.151, 3.878, -14.747], [-9.538, 1.138, -14.625], [-13.993, 3.875, -14.09], [-4.414, 1.193, -14.0], [-11.014, 3.994, -13.75], [-1.335, 1.196, -13.717], [-8.418, 3.94, -13.604], [-17.939, 1.208, -13.642], [-2.68, 3.932, -13.257], [-12.313, 1.18, -13.146], [-15.205, 1.153, -13.106], [-5.769, 3.835, -12.919], [-16.776, 4.102, -12.711], [-7.126, 1.1, -12.453], [-9.872, 2.491, -12.219], [-0.12, 5.086, -12.143], [-0.12, 2.709, -12.12], [-2.56, 1.403, -11.742], [-12.166, 3.979, -11.673], [-9.72, 0.231, -11.544], [-4.54, 5.219, -11.542], [-16.961, 1.759, -11.524], [-14.419, 5.042, -11.513], [-14.32, 2.603, -11.48], [-4.706, 2.426, -11.425], [-7.727, 3.789, -11.306], [-9.07, 2.047, -9.986], [-11.543, 0.028, -9.905], [-19.232, 5.344, -9.732], [-7.801, 0.08, -9.688], [-5.72, 1.386, -9.556], [-1.94, 1.179, -9.508], [-13.449, 1.505, -9.533], [-17.258, 1.111, -9.38], [-15.227, -0.02, -9.339], [-3.904, 5.392, -9.315], [-11.502, 4.235, -7.807], [-9.626, 2.842, -7.814], [-0.009, 3.994, -7.788], [-7.744, 4.219, -7.688], [-1.938, 2.666, -7.699], [-5.903, 2.754, -7.652], [-17.29, 2.686, -7.659], [-13.33, 2.776, -7.608], [-15.313, 3.971, -7.573], [-3.906, 3.936, -7.568], [-13.411, 1.349, -5.751], [-9.62, 1.441, -5.845], [-5.803, 1.361, -5.758], [-1.912, 1.322, -5.769], [-17.316, 1.331, -5.749], [-11.49, 0.018, -5.79], [-7.73, 0.053, -5.737], [-3.866, -0.003, -5.756], [0.002, -0.053, -5.827], [-15.364, 0.009, -5.748], [-11.539, 4.08, -3.846], [-7.693, 4.08, -3.846], [-3.846, 4.08, -3.846], [0.0, 4.08, -3.846], [-15.386, 4.08, -3.846], [-9.616, 2.72, -3.846], [-5.77, 2.72, -3.846], [-1.923, 2.72, -3.846], [-17.309, 2.72, -3.846], [-13.462, 2.72, -3.846], [-9.616, 1.36, -1.923], [-5.77, 1.36, -1.923], [-1.923, 1.36, -1.923], [-17.309, 1.36, -1.923], [-13.462, 1.36, -1.923], [-7.693, 0.0, -1.923], [-3.846, 0.0, -1.923], [-19.232, 0.0, -1.923], [-15.386, 0.0, -1.923], [-11.539, 0.0, -1.923], [-7.693, 4.08, 0.0], [-3.846, 4.08, 0.0], [0.0, 4.08, 0.0], [-15.386, 4.08, 0.0], [-11.539, 4.08, 0.0], [-5.77, 2.72, 0.0], [-1.923, 2.72, 0.0], [-17.309, 2.72, 0.0], [-13.462, 2.72, 0.0], [-9.616, 2.72, 0.0], [-5.77, 1.36, 1.923], [-1.923, 1.36, 1.923], [-17.309, 1.36, 1.923], [-13.462, 1.36, 1.923], [-9.616, 1.36, 1.923], [-3.846, 0.0, 1.923], [-19.232, 0.0, 1.923], [-15.386, 0.0, 1.923], [-11.539, 0.0, 1.923], [-7.693, 0.0, 1.923], [-3.846, 4.08, 3.846], [0.0, 4.08, 3.846], [-15.386, 4.08, 3.846], [-11.539, 4.08, 3.846], [-7.693, 4.08, 3.846], [-1.923, 2.72, 3.846], [-17.309, 2.72, 3.846], [-13.462, 2.72, 3.846], [-9.616, 2.72, 3.846], [-5.77, 2.72, 3.846], [-1.919, 1.352, 5.772], [-17.315, 1.341, 5.779], [-13.477, 1.348, 5.756], [-9.614, 1.363, 5.763], [-5.772, 1.372, 5.78], [0.002, -0.021, 5.785], [-15.402, -0.019, 5.782], [-11.544, 0.009, 5.758], [-7.692, 0.012, 5.776], [-3.849, 0.006, 5.761], [-9.614, 2.751, 7.664], [-13.483, 2.724, 7.658], [-19.211, 4.023, 7.696], [-11.545, 4.087, 7.671], [-3.845, 4.092, 7.681], [-15.424, 4.032, 7.698], [-5.782, 2.757, 7.698], [-1.917, 2.709, 7.702], [-7.7, 4.12, 7.72], [-17.316, 2.635, 7.754], [-13.538, 1.29, 9.509], [-11.562, 0.082, 9.541], [-3.85, 0.094, 9.546], [-1.858, 1.29, 9.59], [-9.628, 1.439, 9.605], [-7.705, 0.093, 9.639], [-5.789, 1.431, 9.644], [-19.244, 5.304, 9.658], [-15.39, 5.309, 9.668], [-17.316, 1.228, 9.708], [-3.796, 4.046, 11.301], [-11.643, 4.111, 11.37], [-9.583, 2.991, 11.392], [-13.381, 2.543, 11.434], [-5.841, 2.91, 11.503], [-2.018, 2.547, 11.549], [-0.078, 3.98, 11.646], [-15.274, 3.973, 11.653], [-7.696, 4.373, 11.715], [-17.315, 2.456, 11.72], [-0.432, 0.292, 13.337], [-7.687, 1.563, 13.379], [-12.731, 1.473, 13.459], [-3.118, 1.659, 13.453], [-12.622, 4.483, 13.505], [-10.222, 2.35, 13.532], [-17.24, 4.357, 13.511], [-3.302, 4.289, 13.546], [-14.783, 0.083, 13.702], [-5.214, 2.714, 13.846], [-17.283, 1.778, 14.143], [-7.669, 4.478, 14.242], [-0.747, 2.947, 14.496], [-10.324, 5.431, 14.709], [-2.181, 0.215, 15.024], [-11.888, 2.926, 15.117], [-14.718, 2.935, 15.261], [-5.157, 0.163, 15.281], [-9.11, 2.879, 15.603], [-18.717, 0.251, 15.584], [-16.07, 0.243, 15.737], [-6.544, 2.872, 15.772], [-3.43, 2.914, 16.071], [-13.062, 0.225, 16.15], [-17.538, 2.998, 16.621], [-7.92, 0.264, 16.718], [-1.026, 4.306, 17.156], [-10.661, 1.552, 17.23], [-1.074, 1.614, 17.184], [-10.674, 4.258, 17.273], [-3.274, 0.205, 17.568], [-12.899, 2.922, 17.635], [-5.533, 1.646, 17.818], [-15.157, 4.382, 17.812], [-5.547, 4.212, 17.824], [-15.164, 1.515, 17.839], [-8.246, 2.964, 18.446], [-17.851, 0.261, 18.387], [-9.689, 0.216, 19.109], [-0.078, 2.955, 19.046], [-3.106, 2.938, 19.132], [-12.711, 0.202, 19.19], [-7.066, 0.218, 19.509], [-16.694, 2.959, 19.467], [-11.017, 2.921, 19.91], [-1.4, 0.22, 19.835], [-4.473, 0.212, 19.846], [-14.104, 2.939, 19.887], [-5.877, 2.931, 20.534], [-15.491, 0.22, 20.533], [-8.61, 4.243, 21.143], [-18.227, 1.54, 21.09], [-8.613, 1.631, 21.141], [-18.233, 4.372, 21.09], [-1.236, 2.941, 21.41], [-10.842, 0.208, 21.489], [-3.484, 4.35, 21.749], [-13.086, 1.632, 21.79], [-3.48, 1.524, 21.748], [-13.086, 4.235, 21.794], [-6.227, 0.216, 22.357], [-15.828, 2.942, 22.348], [-7.639, 2.94, 23.062], [-17.213, 0.235, 22.984], [-1.061, 0.232, 22.978], [-10.687, 2.93, 23.07], [-5.04, 2.935, 23.373], [-14.631, 0.211, 23.402], [-8.986, 0.211, 23.775], [-18.588, 2.954, 23.705], [-2.399, 2.941, 23.767], [-12.01, 0.207, 23.84], [-3.841, 0.206, 24.416], [-13.473, 2.915, 24.474], [-6.562, 1.5, 25.062], [-16.164, 4.252, 25.05], [-6.557, 4.376, 25.069], [-16.147, 1.658, 25.071]]}, "structure_relaxed_in_r2scan": {"lattice_angstrom": [[0.0, 5.44, 0.0], [-19.232, 0.0, 0.0], [-4.219, -0.94, 40.849]], "species": ["Os", "Os", "Os", "Os", "Os", "Os", "Zr", "Zr", "Zr", "Zr", "Os", "Os", "Os", "Os", "Zr", "Zr", "Os", "Os", "Zr", "Zr", "Si", "Si", "Si", "Si", "Si", "Os", "Si", "Si", "Si", "Si", "Si", "Si", "Si", "Si", "Si", "Si", "Si", "Si", "Si", "Si", "Si", "Si", "Si", "Si", "Si", "Si", "Si", "Si", "Si", "Si", "Si", "Si", "Si", "Si", "Si", "Si", "Si", "Si", "Si", "Si", "Si", "Si", "Si", "Si", "Si", "Si", "Si", "Si", "Si", "Si", "Si", "Si", "Si", "Si", "Si", "Si", "Si", "Si", "Si", "Si", "Si", "Si", "Si", "Si", "Si", "Si", "Si", "Si", "Si", "Si", "Si", "Si", "Si", "Si", "Si", "Si", "Si", "Si", "Si", "Si", "Si", "Si", "Si", "Si", "Si", "Si", "Si", "Si", "Si", "Si", "Si", "Si", "Si", "Si", "Si", "Si", "Si", "Si", "Si", "Si", "Si", "Si", "Si", "Si", "Si", "Si", "Si", "Si", "Si", "Si", "Si", "Si", "Si", "Si", "Si", "Si", "Si", "Si", "Si", "Si", "Si", "Si", "Si", "Si", "Si", "Si", "Si", "Si", "Si", "Si", "Si", "Si", "Si", "Zr", "Si", "Si", "Si", "Si", "Zr", "Si", "Si", "Si", "Si", "Si", "Zr", "Zr", "Os", "Os", "Zr", "Zr", "Os", "Os", "Os", "Os", "Zr", "Zr", "Zr", "Zr", "Os", "Os", "Os", "Os", "Os", "Os", "Os", "Os", "Os", "Os", "Zr", "Zr", "Os", "Os", "Zr", "Zr", "Os", "Os", "Zr", "Zr", "Os", "Os", "Zr", "Zr", "Os", "Os", "Os", "Os", "Os", "Os", "Os", "Os", "Os", "Os", "Zr", "Zr", "Os", "Os", "Zr", "Zr", "Os", "Os", "Zr", "Zr", "Os", "Os", "Zr", "Zr", "Os", "Os", "Os", "Os"], "cartesian_positions_angstrom": [[-14.156, 1.178, -15.599], [-4.581, 3.905, -15.503], [-16.354, 5.273, -15.249], [-16.398, 2.527, -15.248], [-6.782, 5.298, -15.108], [-6.806, 2.586, -15.153], [-19.156, 3.87, -14.791], [-9.518, 1.119, -14.626], [-13.993, 3.871, -14.087], [-4.45, 1.22, -14.017], [-10.973, 3.943, -13.752], [-1.314, 1.148, -13.728], [-8.406, 3.934, -13.579], [-17.96, 1.127, -13.685], [-2.691, 3.922, -13.321], [-12.291, 1.185, -13.184], [-15.248, 1.265, -13.09], [-5.746, 3.85, -12.961], [-16.747, 4.083, -12.788], [-7.118, 1.088, -12.449], [-9.852, 2.493, -12.169], [-0.1, 5.067, -12.121], [-0.041, 2.706, -12.191], [-2.554, 1.43, -11.745], [-12.172, 4.014, -11.698], [-9.704, 0.206, -11.505], [-4.528, 5.252, -11.566], [-17.065, 1.762, -11.541], [-14.448, 5.059, -11.571], [-14.214, 2.623, -11.45], [-4.729, 2.427, -11.434], [-7.726, 3.767, -11.302], [-9.074, 2.042, -9.972], [-11.542, -0.001, -9.892], [-19.243, 5.375, -9.707], [-7.811, 0.055, -9.68], [-5.726, 1.392, -9.55], [-1.961, 1.198, -9.505], [-13.422, 1.495, -9.505], [-17.244, 1.119, -9.381], [-15.204, -0.027, -9.369], [-3.915, 5.382, -9.327], [-11.507, 4.238, -7.797], [-9.634, 2.821, -7.792], [-0.016, 4.001, -7.784], [-7.756, 4.217, -7.674], [-1.948, 2.674, -7.694], [-5.923, 2.747, -7.647], [-17.294, 2.688, -7.66], [-13.328, 2.773, -7.585], [-15.314, 3.969, -7.591], [-3.924, 3.929, -7.571], [-13.414, 1.344, -5.74], [-9.622, 1.43, -5.826], [-5.805, 1.357, -5.756], [-1.916, 1.322, -5.772], [-17.316, 1.332, -5.751], [-11.493, 0.014, -5.779], [-7.732, 0.05, -5.728], [-3.868, -0.007, -5.762], [0.002, -0.049, -5.826], [-15.367, 0.005, -5.759], [-11.539, 4.08, -3.846], [-7.693, 4.08, -3.846], [-3.846, 4.08, -3.846], [0.0, 4.08, -3.846], [-15.386, 4.08, -3.846], [-9.616, 2.72, -3.846], [-5.77, 2.72, -3.846], [-1.923, 2.72, -3.846], [-17.309, 2.72, -3.846], [-13.462, 2.72, -3.846], [-9.616, 1.36, -1.923], [-5.77, 1.36, -1.923], [-1.923, 1.36, -1.923], [-17.309, 1.36, -1.923], [-13.462, 1.36, -1.923], [-7.693, 0.0, -1.923], [-3.846, 0.0, -1.923], [-19.232, 0.0, -1.923], [-15.386, 0.0, -1.923], [-11.539, 0.0, -1.923], [-7.693, 4.08, 0.0], [-3.846, 4.08, 0.0], [0.0, 4.08, 0.0], [-15.386, 4.08, 0.0], [-11.539, 4.08, 0.0], [-5.77, 2.72, 0.0], [-1.923, 2.72, 0.0], [-17.309, 2.72, 0.0], [-13.462, 2.72, 0.0], [-9.616, 2.72, 0.0], [-5.77, 1.36, 1.923], [-1.923, 1.36, 1.923], [-17.309, 1.36, 1.923], [-13.462, 1.36, 1.923], [-9.616, 1.36, 1.923], [-3.846, 0.0, 1.923], [-19.232, 0.0, 1.923], [-15.386, 0.0, 1.923], [-11.539, 0.0, 1.923], [-7.693, 0.0, 1.923], [-3.846, 4.08, 3.846], [0.0, 4.08, 3.846], [-15.386, 4.08, 3.846], [-11.539, 4.08, 3.846], [-7.693, 4.08, 3.846], [-1.923, 2.72, 3.846], [-17.309, 2.72, 3.846], [-13.462, 2.72, 3.846], [-9.616, 2.72, 3.846], [-5.77, 2.72, 3.846], [-1.922, 1.355, 5.776], [-17.316, 1.341, 5.773], [-13.474, 1.349, 5.756], [-9.616, 1.362, 5.765], [-5.773, 1.372, 5.78], [0.001, -0.018, 5.783], [-15.401, -0.016, 5.781], [-11.542, 0.002, 5.764], [-7.693, 0.007, 5.784], [-3.85, 0.002, 5.766], [-9.613, 2.735, 7.676], [-13.486, 2.728, 7.656], [-19.209, 4.031, 7.696], [-11.542, 4.079, 7.684], [-3.846, 4.09, 7.692], [-15.425, 4.036, 7.695], [-5.782, 2.749, 7.702], [-1.915, 2.714, 7.706], [-7.703, 4.109, 7.736], [-17.315, 2.639, 7.74], [-13.546, 1.295, 9.497], [-11.576, 0.076, 9.55], [-3.837, 0.088, 9.557], [-1.848, 1.302, 9.593], [-9.639, 1.422, 9.62], [-7.709, 0.074, 9.669], [-5.785, 1.406, 9.635], [-19.234, 5.309, 9.663], [-15.39, 5.302, 9.674], [-17.305, 1.239, 9.687], [-3.814, 4.046, 11.32], [-11.673, 4.126, 11.393], [-9.622, 2.981, 11.381], [-13.392, 2.541, 11.427], [-5.826, 2.864, 11.487], [-2.024, 2.538, 11.571], [-0.073, 3.99, 11.64], [-15.264, 3.98, 11.665], [-7.692, 4.321, 11.734], [-17.303, 2.475, 11.696], [-0.436, 0.348, 13.313], [-7.716, 1.704, 13.348], [-12.788, 1.478, 13.467], [-3.128, 1.664, 13.481], [-12.642, 4.497, 13.546], [-10.275, 2.318, 13.516], [-17.266, 4.388, 13.504], [-3.329, 4.263, 13.574], [-14.796, 0.083, 13.725], [-5.219, 2.711, 13.864], [-17.315, 1.791, 14.087], [-7.69, 4.554, 14.19], [-0.778, 2.981, 14.488], [-10.347, 5.449, 14.73], [-2.175, 0.202, 15.025], [-11.902, 2.925, 15.138], [-14.73, 2.96, 15.304], [-5.147, 0.181, 15.334], [-9.1, 2.909, 15.545], [-18.695, 0.245, 15.557], [-16.119, 0.249, 15.748], [-6.556, 2.925, 15.788], [-3.384, 2.921, 16.103], [-13.037, 0.256, 16.194], [-17.565, 3.004, 16.62], [-7.92, 0.328, 16.714], [-1.006, 4.353, 17.164], [-10.643, 1.582, 17.214], [-1.068, 1.597, 17.159], [-10.656, 4.245, 17.256], [-3.254, 0.197, 17.574], [-12.875, 2.942, 17.653], [-5.533, 1.686, 17.803], [-15.158, 4.384, 17.775], [-5.548, 4.238, 17.817], [-15.148, 1.511, 17.825], [-8.238, 3.03, 18.446], [-17.805, 0.285, 18.401], [-9.696, 0.254, 19.092], [-0.072, 2.951, 19.018], [-3.07, 2.93, 19.15], [-12.672, 0.213, 19.224], [-7.037, 0.244, 19.514], [-16.657, 2.98, 19.465], [-11.009, 2.944, 19.92], [-1.374, 0.216, 19.819], [-4.465, 0.217, 19.824], [-14.093, 2.951, 19.873], [-5.882, 2.938, 20.518], [-15.476, 0.225, 20.528], [-8.596, 4.278, 21.134], [-18.203, 1.564, 21.087], [-8.594, 1.651, 21.128], [-18.202, 4.374, 21.077], [-1.213, 2.959, 21.398], [-10.822, 0.242, 21.488], [-3.463, 4.373, 21.727], [-13.08, 1.645, 21.786], [-3.456, 1.562, 21.721], [-13.06, 4.251, 21.797], [-6.196, 0.232, 22.326], [-15.799, 2.953, 22.328], [-7.621, 2.961, 23.062], [-17.197, 0.24, 22.998], [-1.028, 0.225, 22.941], [-10.662, 2.952, 23.063], [-5.042, 2.92, 23.314], [-14.633, 0.224, 23.37], [-8.974, 0.233, 23.748], [-18.579, 2.952, 23.687], [-2.374, 2.935, 23.772], [-11.994, 0.23, 23.859], [-3.829, 0.209, 24.371], [-13.472, 2.928, 24.463], [-6.516, 1.527, 25.06], [-16.141, 4.244, 25.061], [-6.511, 4.428, 25.035], [-16.11, 1.671, 25.071]]}}], "notes_on_the_results": {"notes": ["the search could add or remove atoms at the chemical potentials given, as if from a reservoir, and the interface energy includes what that gained; had the two crystals been their only source, with pure elements left over, the same cells would give 0.45 J/m², or less if those elements reacted in turn"]}, "run_times": ["structure search with the learned potential PET-MAD, 2 runs (230 to 242 atoms): 851 to 940 s each on 16 vCPUs (Intel Xeon).", "r²SCAN relaxation in our DFT code (230 atoms): 590 s on 60 vCPUs (Intel Xeon).", "r²SCAN single point in our DFT code (230 atoms): 1,045 s on 60 vCPUs (Intel Xeon)."]}